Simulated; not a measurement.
{"formula": "Bi2O3", "space_group": "P2_1/c", "property": "an insulator's gap by self-consistent GW, the same whatever the starting functional", "method": {"name": "QSGW, starting from the crystal as relaxed in r²SCAN", "program": "VASP 6.6.1; our DFT code", "as_run": ["QSGW, by VASP on top of our DFT code's G₀W₀, on the structure that r²SCAN relaxed in our DFT code, without spin–orbit coupling or phonons. Starting from HSE06, the levels and orbitals are iterated in both G and the screening."], "by_quantity": ["band gap, least direct gap: QSGW"], "in_general": "Quasiparticle self-consistent GW iterates the levels and orbitals until they reproduce themselves, so it doesn't depend on the starting functional. Its screening lacks the attraction between electrons and holes and is too weak, so its gaps were 0.55 eV wider than measured ones on average over 154 crystals (Großmann and colleagues, 2025). Spin–orbit coupling and phonons, which both narrow gaps, are left out. Our DFT code calculates the first step and VASP the further cycles. Our own scripts extrapolate the first step in plane waves and k-points, add the cycles' change, corrected for their coarse mesh, and interpolate onto denser bands."}, "notes": ["QSGW, by VASP on top of our DFT code's G₀W₀, on the structure that r²SCAN relaxed in our DFT code, without spin–orbit coupling or phonons. Starting from HSE06, the levels and orbitals are iterated in both G and the screening.", "Spin–orbit coupling on Bi can narrow the gap by tenths of an eV or more where its p or d states form a band edge, above all a degenerate one."], "structure": {"cell": {"a": 5.87, "b": 8.222, "c": 7.514, "beta": 112.94}, "sites": [["Bi", "4e", 0.0239, 0.1821, 0.3623], ["Bi", "4e", 0.4589, 0.5419, 0.723], ["O", "4e", 0.232, 0.5288, 0.9911], ["O", "4e", 0.2652, 0.5478, 0.3731], ["O", "4e", 0.277, 0.1963, 0.2084]], "relaxed_in": "r²SCAN", "starting_structure": "a measured one from the Crystallography Open Database"}, "values": {"band_gap_by_QSGW_in_eV": 4.4, "least_direct_gap_by_QSGW_in_eV": 4.59}, "notes_on_the_results": {"notes": ["Band gap by QSGW: 4.40 eV, indirect, from a point near k = (0.14, 0, −0.53) to Γ. The least direct gap is 4.59 eV, at a point near k = (0.26, 0, 0.28). Here k is in the reciprocal axes of the conventional cell.", "Between the two edge states HSE06 gives a gap of 3.36 eV, one step of GW from it gives 3.87 and QSGW gives 4.40."], "on_the_method": {"caveats": ["The numerical error is about ±0.14 eV, its largest part from interpolating between the mesh's k-points."], "uncertainty_of_the_calculation": {"band gap": "0.14 eV"}}}, "run_times": {"this_calculation": ["Our DFT code, G₀W₀@HSE06 quasiparticle energies with their ground state, 2 runs (20 atoms, 854 bands, 100 eV screening cutoff): 5.2 min (8 k-points) and 12 min (20 k-points) on 16 vCPUs (AMD EPYC).", "Our DFT code, G₀W₀@r²SCAN quasiparticle energies with their ground state, 2 runs (20 atoms, 2 k-points): 47 s (854 bands, 100 eV screening cutoff) and 1.8 min (944 bands, 105 eV screening cutoff) on 4 vCPUs (AMD EPYC).", "Our DFT code, G₀W₀@r²SCAN quasiparticle energies with their ground state, 2 runs (20 atoms, 2 k-points): 1.9 min (1,735 bands, 165 eV screening cutoff) and 7.3 min (3,307 bands, 260 eV screening cutoff) on 16 vCPUs (AMD EPYC).", "Our DFT code, r²SCAN single point with band energies, 2 runs (20 atoms, 36 k-points): 10 s (bands at 8 k-points) and 11 s (bands at 2 k-points) on 4 vCPUs (AMD EPYC)."]}}